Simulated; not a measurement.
{"formula": "Ti4AlC2", "space_group": "Cmcm", "property": "magnetic ground state among collinear orders", "method": {"name": "r²SCAN", "program": "dft", "known_error": "On metals with no moment on V to Ni or in an f shell in our tests, it told rightly whether a magnet has a net moment or is an antiferromagnet in 4 of 7, gave moments to 7 of 18 that have no magnetic order, and made weak magnets' moments several times too large. Its competing phases and elements may have used one too. Put on one zero, their energies agreed within 0.13 meV per atom in nine of ten, but about one magnetic run in fifty ended in another state."}, "notes": ["The moments are spins alone, and a site's is that within a sphere whose radius is about 0.4 of its atom's shortest bond.", "A label such as Ti2 counts that element's sites, in the structure's order."], "caution": "Some of these results are doubtful; see the notes after them.", "values": {"magnetic_order": "antiferromagnetic", "kind_of_order_is_decided_in_this_method": true, "net_moment_μB_per_formula_unit": 0.0, "site_moments_μB": {"Ti2": [0.24, -0.24]}, "list_of_orders": [{"order": "the ground state's order (spins opposed in all of the Ti2–Ti2 pairs at 3.15 Å and all at 5.86 Å)", "energy_meV_per_magnetic_atom": -5.6}, {"order": "spins opposed in all of the Ti2–Ti2 pairs at 3.15 Å and half at 5.86 Å", "energy_meV_per_magnetic_atom": -5.2}, {"order": "spins opposed in all of the Ti2–Ti2 pairs at 3.15 Å and none at 5.86 Å", "energy_meV_per_magnetic_atom": -5.1}, {"order": "no moments", "energy_meV_per_magnetic_atom": 0}]}, "structure": {"cell": {"a": 3.155, "b": 10.538, "c": 11.121}, "sites": [["Ti", "4a", 0, 0, 0], ["Ti", "4c", 0, 0.4117, 0.25], ["Ti", "8f", 0, 0.2581, 0.6024], ["Al", "4c", 0, 0.1104, 0.25], ["C", "8f", 0, 0.3651, 0.0591]], "relaxed_in": "r²SCAN", "starting_structure": "a calculated one from the Alexandria database"}, "ground_state": {"method": "r²SCAN", "program": "dft", "energy_above_hull_meV_per_atom": 75}, "notes_on_the_results": {"notes": ["By their coarse meshes of k-points, the list's energies can be several meV off.", "Spins are opposed in all of the Ti2–Ti2 pairs at 3.15 Å. The spins form alternating (112) layers, 2.7 Å apart. Only some starts reach its moments, and DFT often gives such a metal moments that the real one lacks, so this one's may not be real.", "This is the lowest state found from 12 collinear starts. The list's distances and energies, per magnetic atom, are from rougher runs with fewer k-points, on the structure relaxed from parallel spins. With the two compared states relaxed and with the full k-points, this state lies 4.6 meV per magnetic atom below the state without moments. The atoms that count as magnetic here are 1/4 of the Ti."]}}